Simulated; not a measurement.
{"formula": "CsLiSO4", "space_group": "Pnma", "property": "point defect", "of": {"defect": "interstitial Cs"}, "method": {"name": "r²SCAN supercell at one k-point, searched from several starting structures in PBEsol, corrected for its size, and set against HSE06's band edges", "program": "VASP 6.6.1, with our DFT code for the band edges and the permittivity, and pydefect 0.10.1 for the correction"}, "notes": ["Only its likeliest places were calculated, so a lower one may have been missed. Only the nearest neighbours are listed, so longer bonds may be left out.", "The remaining notes are on the crystal's structure and ground state.", "The gap in r²SCAN is typically 20 to 30% too narrow, by our tests."], "caution": "Some of these results are doubtful; see the notes after them.", "values": {"stable_charges": null, "transition_levels": null, "formation_energy_with_fermi_level_at_valence_band_top_eV": null, "formation_energy_with_fermi_level_in_mid_gap_eV": null}, "structure": {"cell": {"a": 8.659, "b": 5.456, "c": 9.567}, "sites": [["Cs", "4c", 0.0034, 0.25, 0.2184], ["Li", "4c", 0.3204, 0.25, 0.9171], ["S", "4c", 0.2091, 0.25, 0.5798], ["O", "4c", 0.0391, 0.25, 0.5783], ["O", "4c", 0.2653, 0.25, 0.7255], ["O", "8d", 0.2316, 0.5291, 0.0071]], "relaxed_in": "r²SCAN", "starting_structure": "a measured one from the Crystallography Open Database"}, "ground_state": {"method": "r²SCAN", "program": "our DFT code", "energy_above_hull_meV_per_atom": 0, "magnetic_order": "none"}, "notes_on_the_results": {"notes": ["The perfect crystal gains by a distortion that a defect or a carrier set off in another calculation, so it is probably unstable at 0 K, and these numbers are for the undistorted form.", "Charges from +1 to −1 were calculated, in a supercell of 56 atoms whose images lie 10.2 Å apart. There, at one mean-value k-point, away from Γ, VASP relaxed eight defect structures with PBEsol, and then, with r²SCAN, the best at each charge that the defect held. A relaxation stops, often at its first step in the second functional, once it is predicted to gain under 4 meV more in the first or 8 meV in the second, and that gain is counted. One that runs out of steps may have up to 50 meV left. The size correction (after Kumagai and Oba) uses a static permittivity taken as 6.2 to 8.7 by axis. In our DFT code's perturbation theory with r²SCAN a polar vibration is imaginary, at 39i cm⁻¹, so the crystal has no static permittivity of its own, and that vibration is taken as real and very soft.", "The band edges are HSE06's, by our DFT code, 7.1 eV apart. Aligned by the mean electrostatic potential, HSE06's valence-band top lies 0.84 eV below r²SCAN's, and its conduction-band bottom 0.18 eV above r²SCAN's, whose gap is 6.11 eV with the supercell's settings. Unless it is said below, a deep level stays put while those edges move, so its depth changes by that edge's shift.", "The defect's levels aren't settled, since at a charge of −1 the whole cell rearranged. Started from the same rearrangement, the perfect supercell gains nothing that matters in PBEsol, so the rearrangement is the defect's own, and reaches too far for this cell.", "The study goes on without counting those runs of the defect, so none of the numbers below is settled. As the Fermi level rises through the gap, the defect's charge goes from +1 to 0. (+1/0) lies 5.40 eV above the valence-band top and 1.72 eV below the conduction-band bottom: its electron traps itself on and around one O (one with 4 Cs, 1 Li and 1 S neighbours). That comes from the closed shell's own orbital, counted from the band edge, which avoids the self-interaction that spreads such a carrier. This level moves with that edge, so HSE06's shift is no part of its depth.", "At a charge of +1, it has 7 O at 2.79 to 3.00 Å, 1 Li at 2.82 Å, 1 S at 3.12 Å and 2 Cs at 3.39 Å, and 3 O atoms have moved 0.7 to 0.8 Å off their sites. At a charge of 0 the defect has the trapped electron. 31% of its orbital is on one O, with 29% on another O and 26% on one S nearby. The first O's bond to S, of 1.47 Å, lengthens by 0.16 Å, its bond to Li, of 1.94 Å, shortens by 0.11 Å, and its 4 bonds to Cs, of 3.15 to 3.45 Å, change by between −0.39 and +0.50 Å. The O moves 0.62 Å relative to those neighbours. Another bond of 1.47 Å, between one O and one S, lengthens by 0.16 Å.", "Formation energy, not settled: 1.67 eV with the Fermi level in mid-gap (−1.89 eV at the valence-band top and 3.51 eV at the conduction-band bottom), under the conditions of growth that favour the defect most, with a chemical potential, counted from the element at 0 K, of −1.61 eV for Cs, in equilibrium with solid Cs₂SO₄ from the Materials Project, solid Li₂O from the Materials Project and solid Li₂S from the Materials Project. Under the conditions that favour it least, it costs 2.41 eV more. Where the energy is below zero, the defect would form until it had moved the Fermi level.", "At a charge of 0 the defect can capture a hole from the valence-band top, which frees 5.40 eV. Its luminescence isn't settled, since its levels aren't, so these numbers are only for information. The atoms then move, by 5.9 amu^½ Å in mass-weighted distance, and give 3.79 eV to phonons, so the emission peaks at 1.61 eV. Of that relaxation, 0.57 eV is the correction for the cell's size, mostly for the ions' polarisation beyond it. The motion and its forces are only those within the cell. By the forces that set off that motion, the phonons' mean energy is 60 meV, and so the Huang–Rhys factor is 63. That makes the band 1.12 eV wide at half its height in the cold, and 1.24 eV at 300 K. The two states' parabolas cross 0.17 eV up, which is the classical barrier to capture without light. Any error in HSE06's gap passes into these energies.", "At a charge of −1 at least one starting structure didn't settle, or rearranged the whole cell, and is left out.", "These further numbers aren't settled. A state at a charge of −1 isn't counted, since the whole cell rearranged. If it is counted, then by r²SCAN's own states, at +1, 0 and −1, without the trapped one, the uncounted state at a charge of −1 misses being stable by 1.04 eV. A carrier in a wide orbital is counted from its band edge there, and moves with it from r²SCAN to HSE06. The energy of so spread an electron depends on the cell. At its one k-point, the perfect crystal's lowest empty level lies 0.42 eV above the conduction-band bottom.", "Another form of this crystal is 1 meV per atom lower, so this one may be unstable to a distortion that this supercell can't hold."], "on_the_method": {"known_error": "This sort of defect wasn't checked systematically, but donors' levels deeper than 0.1 eV were 0.4 eV from measured ones on average, and anion vacancies' 0.6 eV; formation energies were 0.5 eV off for Schottky and Frenkel pairs, nearly all in halides, and a like calculation of neutral oxygen vacancies was 0.8 eV off."}}, "run_times": {"this_property": ["Our DFT code, r²SCAN single point (28 atoms, 24 k-points): 15 s on 4 vCPUs (AMD EPYC).", "Our DFT code, HSE06 single point (28 atoms, 18 k-points): 75 s on 16 vCPUs (AMD EPYC).", "Our DFT code, r²SCAN single point with band energies (28 atoms, 54 k-points, bands at 4 k-points): 20 s on 4 vCPUs (AMD EPYC).", "Our DFT code, r²SCAN DFPT Γ-point phonons, permittivity and Born charges with their ground state (28 atoms, 24 k-points, further k-points of its own for the field's response): 76 s on 16 vCPUs (AMD EPYC).", "pydefect, finite-size charge corrections, 17 runs: 2 to 3 s each on 4 vCPUs (AMD EPYC), summing to 38 s.", "Its runs, timed or not, include those on the perfect crystal, and any on an element, but not those behind its hull of competing phases."]}}